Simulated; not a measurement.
{"formula": "TlMn2Se4", "space_group": "P2/m", "property": "electric field gradients and quadrupole couplings", "method": {"name": "r²SCAN+rVV10", "program": "dft", "known_error": "In our tests on 74 crystals, none a known magnet or with a U, 83 quadrupole couplings lay typically 10% from the measured ones, but small ones can be far off, and in four salts with nearly degenerate d orbitals Fe's Mössbauer splittings were mostly 1.6 to 3 times too large."}, "notes": ["The gradients are for atoms at rest. Vzz is the tensor's principal value of largest size. A coupling is the size of eQVzz/h, for the isotope's tabulated quadrupole moment Q (Stone, IAEA, INDC(NDS)-0833, 2021). A site's number counts its element's sites in the structure's order.", "Spin–orbit coupling is left out, which can move the gradients at and beside Tl. In our tests it moved some heavy elements' by next to nothing, and Bi's in Bi₂Se₃ by over half.", "We haven't compared a gradient at Tl with measurement, so the known error doesn't cover it.", "The gradients are those of the magnetic state, whose order, uneven filling of the orbitals or slight distortion can give a site a gradient or an asymmetry that the structure's symmetry forbids. Where it makes a site's atoms differ, the largest is given. An NQR line leaves out the hyperfine field of that order, which would split it.", "The remaining notes are on the crystal's structure and ground state.", "Without a U, r²SCAN+rVV10 can turn an insulating sulfide or selenide with moments into a metal, as r²SCAN did GaV₄S₈ in our tests, though most such metals had no gap in HSE06 either.", "r²SCAN+rVV10 can give a metal moments that are too large, or that the real one lacks, and can choose the wrong order."], "caution": "Some of these results are doubtful; see the notes after them.", "values": {"sites": {"Tl": {"Vzz_1e21_V_per_m2": -10.5, "asymmetry": 0.14}, "Mn1": {"Vzz_1e21_V_per_m2": 0.27, "asymmetry": 0.56, "Vzz_axis": "at 77° to its shortest bond (to Se)", "isotope": "55Mn", "quadrupole_coupling_size_MHz": 2.14, "highest_NQR_line_MHz": 0.609}, "Mn2": {"Vzz_1e21_V_per_m2": 0.19, "asymmetry": 0.43, "Vzz_axis": "at 52° to its shortest bond (to Se)", "isotope": "55Mn", "quadrupole_coupling_size_MHz": 1.54, "highest_NQR_line_MHz": 0.446}, "Se1": {"Vzz_1e21_V_per_m2": 2.48, "asymmetry": 0.55}, "Se2": {"Vzz_1e21_V_per_m2": -2.75, "asymmetry": 0.3}}}, "structure": {"cell": {"a": 6.271, "b": 3.653, "c": 7.691, "beta": 90.49}, "sites": [["Tl", "1a", 0, 0, 0], ["Mn", "1c", 0, 0, 0.5], ["Mn", "1h", 0.5, 0.5, 0.5], ["Se", "2m", 0.3325, 0, 0.3182], ["Se", "2n", 0.1691, 0.5, 0.6855]], "relaxed_in": "r²SCAN+rVV10", "starting_structure": "a calculated one from the Alexandria database"}, "ground_state": {"method": "r²SCAN+rVV10", "program": "dft", "energy_above_hull_meV_per_atom": 29, "magnetic_order": "ferromagnetic"}, "notes_on_the_results": {"notes": ["At Mn1, a coarser mesh of k-points changes the gradient by 22%.", "At Mn2, a coarser mesh of k-points changes the gradient by 7%.", "By Löwdin's projections, Mn1's d orbitals hold 5.39 electrons, and dxy + dx²−y² − (dxz + dyz)/2 − dz² is 0.00, with z along the axis of Vzz; Mn2's d orbitals hold 5.39 electrons, and dxy + dx²−y² − (dxz + dyz)/2 − dz² is +0.01, with z along the axis of Vzz. These counts move charge from anions to cations, so they compare only between sites with like neighbours, and to about 0.03 electron. A positive imbalance makes Vzz more positive, but uneven p orbitals, which aren't counted, often outweigh it.", "At Tl, Se1 and Se2, a coarser mesh of k-points may change the gradient by up to a quarter, or by 0.04 × 10²¹ V/m² where it is small."]}, "run_times": {"this_property": ["r²SCAN+rVV10 single point with electric field gradients, 2 runs (7 atoms, spin-polarised): 70 s (1,008 k-points) and 4.0 min (2,178 k-points) on 16 vCPUs (Intel Xeon).", "r²SCAN+rVV10 single point (7 atoms, 512 k-points, spin-polarised): 69 s on 16 vCPUs (Intel Xeon).", "Together these used 1.7 vCPU-hours."]}}